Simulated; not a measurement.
{"formula": "SrCoC", "space_group": "P2_1/c", "property": "orbital make-up of the electronic states", "method": {"name": "r²SCAN, with Löwdin's projections of the states", "program": "our DFT code", "known_error": "In our tests on 61 crystals, our DFT code and VASP agreed within 0.05 eV on a centre and 1 point on a share nine times in ten, but another choice of orbitals often changes a share by 10 to 60% of itself, and typically moves a centre by 0.1 eV, or by 0.3 for an early metal's d and 0.7 for a metal's p."}, "notes": ["Our DFT code projects the states on free atoms' orbitals, made orthogonal by Löwdin's method, and our own script averages over energy, so counts and shares are approximate.", "A shell's centre is the mean energy of the middle 80% of its filled states, over all its element's atoms, and its marks are the means around their 10% and 90% points. Its count includes its share of the bonds, so a formally empty shell has one too.", "Energies are from the Fermi level, and states are counted down to −12 eV, or −17 for C 2p. A shell may have gaps between its marks, so its centre is a mean and needn't be a level. Weight in a distant band can pull a mark far out, and the centre too.", "Densities of states are of both spins, and are converged to about 5%, except beside narrow peaks and in dips. Those at the Fermi level are averaged over about 0.1 eV, so beside a steep edge they take in its tail.", "The rest of the states lies in shells that aren't named, such as most elements' outer s, or in no orbital, as between the atoms. Most metals' empty p shells aren't projected on, so their neighbours' counts and shares take in part of that weight.", "The empty d shell of Sr is projected on for the shares, and not for the counts.", "The d shell of Sr is wide enough to take in part of the neighbours' states, so its weight at the Fermi level can be too high.", "The remaining notes are on the crystal's structure and ground state.", "r²SCAN puts the magnetic metals Cr, Fe and Co too low in energy beside many of their compounds, so one that has been made can seem unstable, most of all where that element is among its competing phases."], "structure": {"cell": {"a": 5.586, "b": 6.264, "c": 6.372, "beta": 120.6}, "sites": [["Sr", "4e", 0.1492, 0.0428, 0.3334], ["Co", "4e", 0.4625, 0.6272, 0.613], ["C", "4e", 0.4542, 0.6635, 0.3158]], "relaxed_in": "r²SCAN", "starting_structure": "a calculated one from the Alexandria database"}, "values": {"filled_shells": {"Co 3d": {"electrons_per_atom": 7.9, "centre_eV": -2.15, "lower_mark_eV": -4.6, "upper_mark_eV": -0.9}, "C 2p": {"electrons_per_atom": 3.6, "centre_eV": -3.78, "lower_mark_eV": -5.2, "upper_mark_eV": -1.5}}, "states_at_the_fermi_level_per_eV_per_atom": 0.13, "mean_states_per_eV_per_atom_in_ranges_from_the_fermi_level": {"−1.5 to 0 eV": 0.89, "−0.3 to 0 eV": 0.27, "0 to 0.3 eV": 0.16, "0 to 1.5 eV": 0.45}, "shares_at_the_fermi_level_percent": {"Co 3d": 45, "Sr 4d": 31, "C 2p": 15, "the rest": 9}, "states_at_the_fermi_level_per_eV_per_atom_of_its_element": {"Sr 4d": 0.12, "Co 3d": 0.18, "C 2p": 0.059}}, "ground_state": {"method": "r²SCAN", "program": "our DFT code", "energy_above_hull_meV_per_atom": 97, "magnetic_order": "none"}, "repeats": [{"of": "the analysis of the shells", "report": ["Our own script projected VASP's r²SCAN states of our DFT code's structure on free atoms' orbitals, made orthogonal by Löwdin's method, so counts and shares are approximate.", "Filled states per atom, of the shells that this analysis covers, with their centre, and in brackets their mean energies around the 10% and the 90% mark: Co 3d, 7.9 electrons at −2.15 eV (−4.62 to −0.87); C 2p, 3.6 electrons at −3.78 eV (−5.22 to −1.53).", "Energies are from the Fermi level, and states are counted down to −12 eV, or −17 for C 2p. A shell may have gaps between its marks, and a little weight in a distant band can pull either one far out."]}, {"of": "the analysis of the Fermi level", "report": ["Our own script projected VASP's r²SCAN states of our DFT code's structure on free atoms' orbitals, made orthogonal by Löwdin's method, so counts and shares are approximate.", "States at the Fermi level, per eV and per atom of each element: Sr 4d 0.117, Co 3d 0.173 and C 2p 0.057. So the states there are 31% Sr 4d, 45% Co 3d, 15% C 2p and 9% in other orbitals. The d shell of Sr is wide enough to take in part of its neighbours' states, so its share can be too high.", "All the states, of both spins, per eV and atom: 0.128 at the Fermi level. Below it they average 0.272 over 0.3 eV and 0.898 over 1.5 eV, and above it 0.163 and 0.450.", "Within 1.5 eV of the Fermi level, and averaged over about 0.1 eV, that density is highest (3.17) at −1.45 eV, and stays above half of that from −1.63 to −1.27 eV, which reaches beyond those 1.5 eV. It is lowest (0.11) at +0.05 eV."]}], "notes_on_the_results": {"notes": ["Within 1.5 eV of the Fermi level the density of states, per eV and atom and averaged over about 0.1 eV, is highest (3.16) at −1.45 eV. It stays above half of that from −1.63 to −1.27 eV, which reaches beyond those 1.5 eV. Within 1.5 eV of the Fermi level it is lowest (0.11) at +0.05 eV."]}, "run_times": {"this_property": ["Our DFT code, r²SCAN single point with density of states, 2 runs (12 atoms, 294 k-points, 1,716-point k-mesh for the density of states): 44 to 45 s each on 16 vCPUs (AMD EPYC).", "Of these, the runs added for the analysis of the shells (methods run: r²SCAN) used 12 vCPU-minutes.", "Of these, the runs added for the analysis of the Fermi level (methods run: r²SCAN) used 12 vCPU-minutes.", "A calculation may also rest on runs that weren't added for it."]}}